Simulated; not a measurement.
{"formula": "YO(NO3)", "space_group": "Pcca", "property": "Seebeck coefficient against doping and temperature", "of": {"carriers": "holes"}, "method": {"name": "Boltzmann equation at a constant relaxation time, on HSE06's bands with spin–orbit coupling, as our own script fitted them to its levels and r²SCAN's", "program": "The DFT code and BoltzTraP2 26.3.1", "known_error": "In our only tests with gaps over 1 eV in r²SCAN, on three oxides and TiCoSb, whose gaps reach 2.2 eV, it fell short of all 14 measured coefficients, typically by a third."}, "notes": ["BoltzTraP2 interpolated the bands from 150 k-points that symmetry leaves distinct, and misses further points near the edges by about 2 meV.", "Each mass is that of one parabolic band with as many holes and the same conductivity or Seebeck coefficient.", "While one sign of carrier conducts, the coefficient depends on how the relaxation time changes with energy, and not on its length. The second set of values has scattering in proportion to the density of states, which in doped crystals missed measurements by more, nearly always falling short, and sometimes had the wrong sign.", "Doping only moves the Fermi level in the static crystal's bands, which is crude at 10²¹ per cm³. Phonon drag and polarons are left out, and whether the crystal can be so doped or so heated isn't calculated.", "The remaining notes are on the crystal's structure and ground state.", "The gap in r²SCAN+rVV10 is typically 20 to 30% too narrow, by our tests."], "caution": "Some of these results are doubtful; see the notes after them.", "structure": {"cell": {"a": 5.449, "b": 9.186, "c": 5.45}, "sites": [["Y", "4c", 0, 0.1228, 0.25], ["N", "4c", 0, 0.6435, 0.25], ["O", "4c", 0, 0.5136, 0.25], ["O", "4d", 0.25, 0, 0.0105], ["O", "8f", 0.1404, 0.2823, 0.8926]], "relaxed_in": "r²SCAN+rVV10", "starting_structure": "a calculated one from the Alexandria database"}, "values": {"net_doping_per_cm3": [1e+18, 1e+19, 1e+20, 1e+21], "seebeck_coefficient_microvolt_per_K": {"300 K": [745, 547, 350, 162], "600 K": [810, 612, 414, 216], "900 K": [833, 635, 436, 236]}, "seebeck_coefficient_with_scattering_by_density_of_states_microvolt_per_K": {"300 K": [709, 511, 316, 146], "600 K": [807, 609, 411, 220], "900 K": [837, 639, 440, 242]}, "seebeck_coefficient_by_axis_microvolt_per_K": {"a": {"300 K": [770, 572, 373, 175], "600 K": [820, 622, 423, 222], "900 K": [839, 640, 442, 240]}, "b": {"300 K": [726, 528, 333, 161], "600 K": [840, 644, 447, 260], "900 K": [949, 752, 554, 364]}, "c": {"300 K": [730, 532, 336, 154], "600 K": [803, 604, 406, 210], "900 K": [828, 630, 431, 232]}}, "conductivity_over_relaxation_time_1e18_per_ohm_m_s": {"300 K": [0.014, 0.14, 1.3, 13], "600 K": [0.013, 0.13, 1.3, 12], "900 K": [0.012, 0.12, 1.2, 12]}, "conductivity_over_relaxation_time_by_axis_1e18_per_ohm_m_s": {"a": {"300 K": [0.015, 0.15, 1.5, 16], "600 K": [0.016, 0.16, 1.6, 16], "900 K": [0.016, 0.16, 1.6, 15]}, "b": {"300 K": [9.8e-05, 0.00097, 0.0095, 0.084], "600 K": [9.1e-05, 0.00092, 0.0091, 0.091], "900 K": [0.00012, 0.0012, 0.012, 0.13]}, "c": {"300 K": [0.025, 0.25, 2.5, 23], "600 K": [0.022, 0.22, 2.2, 21], "900 K": [0.02, 0.2, 1.9, 19]}}, "fermi_level_below_the_valence_band_top_eV": {"300 K": [-0.16, -0.1, -0.04, 0.03], "600 K": [-0.38, -0.26, -0.14, 0.0], "900 K": [-0.6, -0.42, -0.24, -0.05]}, "conductivity_mass_in_electron_masses": {"300 K": [2.1, 2.1, 2.1, 2.2], "600 K": [2.2, 2.2, 2.2, 2.3], "900 K": [2.4, 2.4, 2.4, 2.4]}, "seebeck_mass_in_electron_masses": {"300 K": [7.0, 7.0, 7.0, 6.9], "600 K": [5.8, 5.8, 5.8, 5.5], "900 K": [4.6, 4.6, 4.6, 4.3]}, "highest_power_factor_over_relaxation_time_1e10_W_per_m_K2_s": {"300 K": 34, "600 K": 58, "900 K": 64}, "doping_at_that_power_factor_per_cm3": {"300 K": 1e+21, "600 K": 1e+21, "900 K": 1e+21}, "seebeck_coefficient_at_that_power_factor_microvolt_per_K": {"300 K": 162, "600 K": 216, "900 K": 236}, "gap_of_these_bands_eV": 4.53}, "ground_state": {"method": "r²SCAN+rVV10", "program": "dft", "energy_above_hull_meV_per_atom": 0, "magnetic_order": "none"}, "notes_on_the_results": {"notes": ["The bands are r²SCAN's, corrected by a fit to HSE06's own levels at 50 k-points. Near the edges the fit misses a point that is left out of it by about 7 meV, on average.", "The bands have a gap of 4.53 eV, against a gap of 3.30 eV in r²SCAN with spin–orbit coupling.", "Within 0.3 eV of their top, the valence bands have maxima at the zone-boundary point k = (0.5, 0, 0) (one valley, shared by 2 bands), at the zone-boundary point k = (0, 0.5, 0.5) (one valley, shared by 2 bands, 0.02 eV lower), at Γ (one valley, 0.11 eV lower) and at a point near k = (0.15, 0, 0) (2 valleys, 0.27 eV lower). Here k is in the reciprocal axes of the conventional cell. Near the valence band's top the fit misses one of HSE06's own levels by 47 meV, so a valley there may be only the fit's, and the holes' masses and coefficients may be well off. Valleys with a barrier of under 15 meV between them count as one.", "The values without an axis are for grains of all orientations side by side. It can conduct under 5% as well along b as it does at best, so the coefficient there is of little use.", "The highest power factor is sought among the dopings of 10¹⁷ to 10²¹ per cm³ that give the coefficient the carriers' own sign, and leave the Fermi level within 0.5 eV of the gap. At 300, 600 and 900 K it is still rising at one of those limits.", "The remaining notes are on the crystal's structure and ground state.", "The crystal's relaxation moved far from the starting structure.", "Only estimates put some other structures of this formula higher, so one may still be lower. They rest partly on a stored DFT result in the DFT code's r²SCAN, shifted by a fit to the scale of the DFT code's r²SCAN+rVV10, and partly on a structure that a learned potential relaxed, and DFT didn't."]}, "run_times": {"this_property": ["r²SCAN single point (24 atoms, 36 k-points): 8 s on 4 vCPUs (AMD EPYC).", "r²SCAN single point (24 atoms, 150 k-points): 8 s on 16 vCPUs (AMD EPYC).", "r²SCAN single point with band energies (24 atoms, 36 k-points, bands at 72 k-points): 9 s on 16 vCPUs (AMD EPYC).", "r²SCAN single point with band energies, 2 runs (24 atoms, 36 k-points): 12 s (bands at 14 k-points) and 16 s (bands at 27 k-points) on 4 vCPUs (AMD EPYC).", "r²SCAN+SOC single point with band energies, 5 runs (24 atoms, 36 k-points): from 7 s (bands at 4 k-points) to 26 s (bands at 78 k-points) on 16 vCPUs, summing to 80 s.", "Gaussian-process model of a hybrid's correction to the bands, 4 runs: 1 to 2 s each on 4 vCPUs (AMD EPYC), summing to 7 s.", "HSE06+SOC single point with band energies, 4 runs (24 atoms, 18 k-points, light settings): from 1.9 min to 3.3 min (both of those: bands at 12 k-points) on 32 vCPUs (Intel Xeon), summing to 10 min.", "BoltzTraP2, band interpolation and Boltzmann transport (24 atoms, 14 bands, 150 irreducible k-points): 5 s on 4 vCPUs (AMD EPYC).", "BoltzTraP2, band interpolation and search for valleys (24 atoms, 14 bands, 150 irreducible k-points): 3 s on 4 vCPUs (AMD EPYC).", "Together these used 5.9 vCPU-hours."]}}